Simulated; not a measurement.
{"formula": "CaPdAgSn", "space_group": "F-43m", "property": "orbital make-up of the electronic states", "method": {"name": "r²SCAN, with Löwdin's projections of the states", "program": "our DFT code", "known_error": "In our tests on 61 crystals, our DFT code and VASP agreed within 0.05 eV on a centre and 1 point on a share nine times in ten, but another choice of orbitals often changes a share by 10 to 60% of itself, and typically moves a centre by 0.1 eV, or by 0.3 for an early metal's d and 0.7 for a metal's p."}, "notes": ["Our DFT code projects the states on free atoms' orbitals, made orthogonal by Löwdin's method, and our own script averages over energy, so counts and shares are approximate.", "A shell's centre is the mean energy of the middle 80% of its filled states, over all its element's atoms, and its marks are the means around their 10% and 90% points. Its count includes its share of the bonds, so a formally empty shell has one too.", "Energies are from the Fermi level, and states are counted down to −12 eV, or −17 for Sn 5s and Sn 5p. A shell may have gaps between its marks, so its centre is a mean and needn't be a level. Weight in a distant band can pull a mark far out, and the centre too.", "Densities of states are of both spins, and are converged to about 5%, except beside narrow peaks and in dips. Those at the Fermi level are averaged over about 0.1 eV, so beside a steep edge they take in its tail.", "The rest of the states lies in shells that aren't named, such as most elements' outer s, or in no orbital, as between the atoms. Most metals' empty p shells aren't projected on, so their neighbours' counts and shares take in part of that weight.", "The empty d shell of Ca is projected on for the shares, and not for the counts.", "The d shell of Ca is wide enough to take in part of the neighbours' states, so its weight at the Fermi level can be too high.", "These states are calculated without spin–orbit coupling, which would split Sn 5p."], "values": {"filled_shells": {"Pd 4d": {"electrons_per_atom": 9.5, "centre_eV": -2.75, "lower_mark_eV": -3.8, "upper_mark_eV": -1.6}, "Ag 4d": {"electrons_per_atom": 9.8, "centre_eV": -5.29, "lower_mark_eV": -5.6, "upper_mark_eV": -4.4}, "Sn 5s": {"electrons_per_atom": 1.6, "centre_eV": -7.54, "lower_mark_eV": -8.7, "upper_mark_eV": -2.2}, "Sn 5p": {"electrons_per_atom": 3.4, "centre_eV": -2.63, "lower_mark_eV": -5.4, "upper_mark_eV": -0.4}}, "states_at_the_fermi_level_per_eV_per_atom": 0.38, "mean_states_per_eV_per_atom_in_ranges_from_the_fermi_level": {"−1.5 to 0 eV": 0.49, "−0.3 to 0 eV": 0.4, "0 to 0.3 eV": 0.38, "0 to 1.5 eV": 0.27}, "shares_at_the_fermi_level_percent": {"Sn 5p": 43, "Ca 3d": 22, "Pd 4d": 18, "Ag 4d": 4, "Sn 5s": 3, "the rest": 11}, "states_at_the_fermi_level_per_eV_per_atom_of_its_element": {"Ca 3d": 0.33, "Pd 4d": 0.27, "Ag 4d": 0.06, "Sn 5s": 0.04, "Sn 5p": 0.65}}, "structure": {"cell": {"a": 6.859}, "sites": [["Ca", "4a", 0, 0, 0], ["Pd", "4c", 0.25, 0.25, 0.25], ["Ag", "4d", 0.75, 0.75, 0.75], ["Sn", "4b", 0.5, 0.5, 0.5]], "relaxed_in": "r²SCAN", "starting_structure": "a calculated one from the Alexandria database"}, "ground_state": {"method": "r²SCAN", "program": "our DFT code", "energy_above_hull_meV_per_atom": 128, "magnetic_order": "none"}, "notes_on_the_results": {"notes": ["Within 1.5 eV of the Fermi level the density of states, per eV and atom and averaged over about 0.1 eV, is highest (0.61) at −1.25 eV. Within 1.5 eV of the Fermi level it is lowest (0.20) at +1.30 eV."]}, "run_times": {"this_property": ["Our DFT code, r²SCAN single point with density of states, 2 runs (4 atoms, 9×9×9 k-mesh, 17×17×17 k-mesh for the density of states): 14 to 21 s each on 4 vCPUs (AMD EPYC).", "Of these, the runs added for the analysis of the shells (methods run: r²SCAN) used 56 vCPU-seconds.", "Of these, the runs added for the analysis of the Fermi level (methods run: r²SCAN) used 84 vCPU-seconds.", "A calculation may also rest on runs that weren't added for it."]}}